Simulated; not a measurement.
{"formula": "YNb4N6", "space_group": "Cmcm", "property": "relaxed structure and formation energy", "method": {"name": "r²SCAN", "program": "dft", "known_error": "On compounds other than oxides and halides in our tests, it missed measured formation enthalpies by 0.06 eV per atom and volumes by 1.6% on average. Its competing phases and elements may have used any of our builds. Put on one zero, their energies agreed within 0.13 meV per atom in nine of ten, but about one magnetic run in fifty ended in another state."}, "notes": ["A learned potential took the relaxation's first steps, and DFT finished it. No distortion of lower symmetry was looked for, except any that an order of spins or orbitals brings, so the crystal may be unstable against one.", "The hull is built from a list of measured and predicted phases of these elements, in the same method. Most of those were relaxed by a learned potential and then loosely by DFT, which in a few left the potential's cell as it was.", "In our tests the cohesive energies of 22 transition metals missed by 0.4 eV per atom on average, and a compound carries its elements' errors in proportion.", "The states at the Fermi level are averaged over about 0.1 eV.", "A label such as Nb1 counts that element's sites, in the structure's order.", "The formation energy is relative to hcp Y (ferromagnetic in r²SCAN, unlike the real metal; the moments lower that metal by about 40 meV per Y atom), bcc Nb and N₂ molecules.", "Our list of phases has no other structure of this formula, so none was compared."], "structure": {"cell": {"a": 3.12, "b": 10.215, "c": 15.671}, "sites": [["Y", "4c", 0, 0.1543, 0.25], ["Nb", "8f", 0, 0.1015, 0.6314], ["Nb", "8f", 0, 0.3521, 0.5417], ["N", "4a", 0, 0, 0], ["N", "4c", 0, 0.8295, 0.25], ["N", "8f", 0, 0.2664, 0.0937], ["N", "8f", 0, 0.4625, 0.6582]], "relaxed_in": "r²SCAN", "before_relaxation": {"source": "a calculated one from the Alexandria database", "space_group": "Cmcm", "cell": {"a": 3.145, "b": 10.323, "c": 15.775}, "sites": [["Y", "4c", 0, 0.1543, 0.25], ["Nb", "8f", 0, 0.1011, 0.631], ["Nb", "8f", 0, 0.3539, 0.542], ["N", "4a", 0, 0, 0], ["N", "4c", 0, 0.8276, 0.25], ["N", "8f", 0, 0.2646, 0.0932], ["N", "8f", 0, 0.4628, 0.6592]]}}, "values": {"formation_energy_eV_per_atom": -1.379, "energy_above_hull_meV_per_atom": 36, "cohesive_energy_eV_per_atom": 6.7, "band_gap_eV": 0.0, "states_at_fermi_level_per_eV_per_atom": 0.2, "unenhanced_sommerfeld_coefficient_mJ_per_K2_per_mol_of_atoms": 0.47, "density_g_per_cm3": 7.24, "volume_Å3_per_atom": 11.35, "magnetic_order": "none", "dimensions_of_bonding": 3, "is_polar": false, "nearest_neighbours_Å": {"Nb–N": 1.99, "Y–N": 2.37}, "neighbours": {"Y": "8 N (2 at 2.37, 4 at 2.43 and 2 at 2.70 Å), 2 Y at 3.12 Å and 10 Nb (2 at 3.21, 4 at 3.48 and 4 at 3.62 Å) [1 more N at 3.32 Å]", "Nb1": "6 N (1 at 1.99, 4 at 2.15 and 1 at 2.30 Å), 7 Nb at 2.92 to 3.30 Å and 3 Y (1 at 3.21 and 2 at 3.48 Å) [NbN₆ octahedron, uneven bonds, angles 83 to 93°]", "Nb2": "6 N at 2.14 to 2.30 Å, 10 Nb at 2.91 to 3.30 Å and 2 Y at 3.62 Å [NbN₆ octahedron, angles 84 to 98°]", "N1": "6 Nb (4 at 2.27 and 2 at 2.30 Å)", "N2": "2 Nb at 1.99 Å (138° apart) and 2 Y at 2.37 Å", "N3": "5 Nb (2 at 2.14, 2 at 2.15 and 1 at 2.30 Å) and 1 Y at 2.70 Å", "N4": "3 Nb at 2.15 Å and 2 Y at 2.43 Å"}, "lowest_mixture_of_other_formulas": [{"formula": "YNb2N4", "space_group": "Cmcm", "share_of_atoms": 0.636, "formation_energy_eV_per_atom": -1.46, "structure_is_from": "OQMD"}, {"formula": "NbN", "space_group": "P-62m", "share_of_atoms": 0.364, "formation_energy_eV_per_atom": -1.338, "structure_is_by_analogy": true}], "energy_above_that_mixture_meV_per_atom": 36}, "notes_on_the_results": {"notes": ["Through its 8 N, Y shares faces with 2 Y, edges with 10 Nb, and corners with 6 Nb. Through its 6 N, Nb1 shares edges with 3 Y and 7 Nb, and corners with 2 Y and 4 Nb (Nb–N–Nb 138 to 180°). Through its 6 N, Nb2 shares edges with 2 Y and 10 Nb, and corners with 1 Y and 4 Nb (Nb–N–Nb 173 to 180°).", "No lower state came from starting with parallel or opposed spins."]}, "run_times": {"relaxation_and_ground_state": ["The learned potential PET-MAD, first guess at the structure, which DFT may not use (22 atoms): 10 s on 4 vCPUs (Intel Xeon).", "r²SCAN single point, 2 runs (22 atoms): 21 s (40 k-points, spin-polarised) and 25 s (160 k-points, light settings) on 4 vCPUs (Intel Xeon).", "r²SCAN single point, 10 runs: from 13 s (22 atoms, 160 k-points, spin-polarised, light settings) to 47 s (44 atoms, 80 k-points, spin-polarised, light settings) on 16 vCPUs, summing to 3.6 min.", "r²SCAN relaxation (22 atoms, 160 k-points, 9 steps): 18 s on 16 vCPUs (Intel Xeon).", "r²SCAN single point with band energies (22 atoms, 216 k-points, bands at 188 k-points): 20 s on 16 vCPUs (Intel Xeon).", "Together these used 71 vCPU-minutes."]}}